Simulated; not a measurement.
{"formula": "Pd4Pt3Au", "space_group": "C2/m", "property": "Bader charges", "method": {"name": "r²SCAN, with Bader's analysis of the density", "program": "our DFT code", "known_error": "In our tests on over 100 crystals, our DFT code's and VASP's mean charges of an element differed by 0.01 e in the median, and by about 0.3 e at most, in perchlorates, where our DFT code's match a calculation with all the electrons."}, "notes": ["A Bader charge is not an oxidation state: in a salt it's usually smaller, and in an alloy it also counts how the atoms share the space.", "Our own script averages the atoms' charges, and gives any maximum of the density on a bond between two like atoms of a non-metal or metalloid to those atoms.", "Electrons between the atoms, as in an electride, count as an atom's unless the density has a maximum there.", "The values leave out spin–orbit coupling."], "caution": "The crystal's structure or ground state is in some doubt; see the notes after the results.", "structure": {"cell": {"a": 8.855, "b": 3.924, "c": 7.9, "beta": 116.42}, "sites": [["Pd", "4i", 0.2474, 0, 0.8753], ["Pd", "4i", 0.2504, 0, 0.3738], ["Pt", "2a", 0, 0, 0], ["Pt", "4i", 0.4981, 0, 0.7571], ["Au", "2c", 0, 0, 0.5]], "relaxed_in": "r²SCAN", "starting_structure": "a calculated one from the Alexandria database"}, "values": {"mean_charges_e": {"Pd": 0.13, "Pt": -0.13, "Au": -0.11}, "mean_basin_volumes_Å3": {"Pd": 14.2, "Pt": 16.5, "Au": 16.6}}, "ground_state": {"method": "r²SCAN", "program": "our DFT code", "energy_above_hull_meV_per_atom": 32, "magnetic_order": "ferromagnetic", "kind_of_order_is_decided_in_this_method": false}, "notes_on_the_results": {"notes": ["The remaining notes are on the crystal's structure and ground state.", "The magnetic order is undecided, since the lowest states are too close to rank with confidence. DFT often gives a metal weak moments that the real one lacks, so this one's may not be real.", "The moments vanish in a run with spin–orbit coupling, so the magnetic order that is given may exist only without it."]}, "run_times": {"this_property": ["Our DFT code, r²SCAN single point with Bader charges (8 atoms, 800 k-points, spin-polarised): 53 s on 16 vCPUs (AMD EPYC)."]}}